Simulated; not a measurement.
{"formula": "NaScGeTe3", "space_group": "P2_1/m", "property": "orbital make-up of the electronic states", "method": {"name": "r²SCAN+rVV10, with Löwdin's projections of the states", "program": "our DFT code", "known_error": "In our tests on 61 crystals, our DFT code and VASP agreed within 0.05 eV on a centre and 1 point on a share nine times in ten, but another choice of orbitals often changes a share by 10 to 60% of itself, and typically moves a centre by 0.1 eV, or by 0.3 for an early metal's d and 0.7 for a metal's p."}, "notes": ["Our DFT code projects the states on free atoms' orbitals, made orthogonal by Löwdin's method, and our own script averages over energy, so counts and shares are approximate.", "A shell's centre is the mean energy of the middle 80% of its filled states, over all its element's atoms, and its marks are the means around their 10% and 90% points. Its count includes its share of the bonds, so a formally empty shell has one too.", "Energies are from the valence-band top, and states are counted down to −17 eV. A shell may have gaps between its marks, so its centre is a mean and needn't be a level. Weight in a distant band can pull a mark far out, and the centre too.", "The shares of the highest filled and the lowest empty state are means over any states that are degenerate with them. Those within 0.3 eV can differ, since a flatter band nearby can outweigh that state.", "The rest of the states lies in shells that aren't named, such as most elements' outer s, or in no orbital, as between the atoms. Most metals' empty p shells aren't projected on, so their neighbours' counts and shares take in part of that weight.", "The d shell of Sc is wide enough to take in part of the neighbours' states, so its weight in the filled states can be too high.", "These states are calculated without spin–orbit coupling, which would split Te 5p.", "The remaining notes are on the crystal's structure and ground state.", "Without spin–orbit coupling, a narrow gap in r²SCAN+rVV10 of a compound of Sb, Te, Hg or Tl can be too wide as well as too narrow.", "With spin–orbit coupling a gap in r²SCAN+rVV10 is usually too narrow, so it needn't be nearer the real one than the gap without."], "values": {"filled_shells": {"Sc 3d": {"electrons_per_atom": 1.7, "centre_eV": -2.37, "lower_mark_eV": null, "upper_mark_eV": -1.2}, "Ge 4s": {"electrons_per_atom": 1.7, "centre_eV": -7.89, "lower_mark_eV": -12.2, "upper_mark_eV": -1.6}, "Ge 4p": {"electrons_per_atom": 2.4, "centre_eV": null, "lower_mark_eV": null, "upper_mark_eV": -1.3}, "Te 5s": {"electrons_per_atom": 1.8, "centre_eV": -11.0, "lower_mark_eV": -12.1, "upper_mark_eV": -8.1}, "Te 5p": {"electrons_per_atom": 4.6, "centre_eV": -2.48, "lower_mark_eV": -4.3, "upper_mark_eV": -1.0}}, "shares_within_0.3_eV_of_the_valence_band_top_percent": {"Te 5p": 69, "Ge 4s": 13, "Ge 4p": 8, "Sc 3d": 6, "Te 5s": 1, "the rest": 3}, "shares_within_0.3_eV_of_the_conduction_band_bottom_percent": {"Sc 3d": 49, "Ge 4p": 21, "Te 5p": 15, "Ge 4s": 5, "Te 5s": 2, "the rest": 8}, "shares_of_the_highest_filled_state_percent": {"Te 5p": 68, "Ge 4s": 14, "Ge 4p": 9, "Sc 3d": 2, "Te 5s": 1, "the rest": 5}, "shares_of_the_lowest_empty_state_percent": {"Ge 4p": 40, "Te 5p": 19, "Ge 4s": 13, "Sc 3d": 12, "Te 5s": 6, "the rest": 9}}, "structure": {"cell": {"a": 8.648, "b": 4.106, "c": 10.358, "beta": 105.34}, "sites": [["Na", "2e", 0.2105, 0.25, 0.2627], ["Sc", "2e", 0.6375, 0.25, 0.1623], ["Ge", "2e", 0.1163, 0.25, 0.5455], ["Te", "2e", 0.1074, 0.25, 0.8007], ["Te", "2e", 0.6077, 0.25, 0.8762], ["Te", "2e", 0.6626, 0.25, 0.4514]], "relaxed_in": "r²SCAN+rVV10", "starting_structure": "a calculated one from the Open Quantum Materials Database"}, "ground_state": {"method": "r²SCAN+rVV10", "program": "our DFT code", "energy_above_hull_meV_per_atom": 48, "magnetic_order": "none"}, "notes_on_the_results": {"notes": ["Part of Ge 4p lies far down, among the s bands, which pull its lower mark down to −10.7 eV, and can pull its centre too, which comes out at −4.05 eV, so neither is given as a value.", "Part of Sc 3d lies far down, among the s bands, which pull its lower mark down to −7.1 eV, so that isn't given as a value."]}, "run_times": {"this_property": ["Our DFT code, r²SCAN+rVV10 single point with density of states (12 atoms, 84 k-points, 588-point k-mesh for the density of states): 48 s on 16 vCPUs (Intel Xeon)."]}}